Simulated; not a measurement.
{"formula": "Sr5As2P6", "space_group": "C2/m", "property": "refractive index and optical absorption", "method": {"name": "r²SCAN+rVV10 by independent particles, moved to HSE06's gap, without excitons, local fields, phonons or spin–orbit coupling", "program": "dft", "known_error": "In our tests on 54 crystals with direct gaps over 1.2 eV, it missed the refractive index measured below the gap by 3% on average, while Abbe numbers were about a quarter too high, and absorption near the edge was often only half the measured."}, "notes": ["Local fields, which are strong in a molecule or a molecular ion, would lower the index most along its bonds, and can halve the birefringence.", "The onsets share the error of HSE06's gap. In our tests on 150 semiconductors to which it gave 1 to 4 eV, HSE06 missed the measured gap by 0.3 eV on average, and was up to about 1 eV too narrow in ionic ones.", "Coordinates of k are in the reciprocal axes of the conventional cell.", "The remaining notes are on the crystal's structure and ground state.", "The gap in r²SCAN+rVV10 is typically 20 to 30% too narrow, by our tests."], "caution": "Some of these results are doubtful; see the notes after them.", "structure": {"cell": {"a": 7.299, "b": 12.474, "c": 7.862, "beta": 107.91}, "sites": [["Sr", "2a", 0, 0, 0], ["Sr", "4g", 0, 0.3209, 0], ["Sr", "4h", 0, 0.1686, 0.5], ["As", "4i", 0.2811, 0, 0.7417], ["P", "4i", 0.4426, 0, 0.3401], ["P", "8j", 0.225, 0.3533, 0.7351]], "relaxed_in": "r²SCAN+rVV10", "starting_structure": "a calculated one, made by putting other elements into a structure from the Materials Project or the Crystallography Open Database and relaxing it with the learned potential PET-OMat"}, "values": {"refractive_index_at_long_wavelengths": 2.87, "electronic_permittivity": 8.26, "refractive_index_at_589_nm": 3.63, "refractive_index_at_589_nm_by_polarisation": {"at 43° from c": 3.57, "along b": 3.59, "at 26° from a": 3.73}, "birefringence_at_long_wavelengths": 0.124, "birefringence_at_589_nm": 0.155, "abbe_number": null, "onset_of_direct_absorption_at_1_per_μm_eV": 2.1, "onset_above_band_gap_eV": 0.4, "onset_of_direct_absorption_at_10_per_μm_eV": 2.3, "direct_absorption_at_589_nm_per_μm": 1.0, "efficiency_of_an_ideal_solar_cell_0.5_μm_thick_by_direct_absorption_percent": 17.2}, "ground_state": {"method": "r²SCAN+rVV10", "program": "dft", "energy_above_hull_meV_per_atom": 12, "magnetic_order": "none"}, "notes_on_the_results": {"notes": ["Every transition is moved up by 0.45 eV, which makes the least direct gap 1.84 eV, as in HSE06. The band gap in HSE06 is 1.70 eV, and without phonons nothing is absorbed between the two.", "The transition across r²SCAN+rVV10's least direct gap, at a point near k = (0.65, 0, −0.49), is forbidden or nearly so: its Kane energy 2|p|²/m is under 0.01 eV. The first transition at that point whose mean Kane energy is 1 eV or more lies 0.52 eV higher.", "Some polarisation reaches 1 per μm at 2.02 eV, and at 2.20 eV all of them do, a spread of 0.18 eV. The first polarisation lies along b and the last perpendicular to the ab plane, 90° apart.", "Up to 9 eV, the mean ε₂, smoothed, has peaks of 9.8 at 3.2 eV and 9.3 at 7.0 eV.", "Light of 589 nm lies above the direct gap, so the index there is the real part of a complex one, which we haven't tested and which can change fast with the wavelength. The mean index rises by 0.3525 from 656 to 486 nm, for an Abbe number of 7.5, which doesn't count, since the crystal absorbs at or near those wavelengths.", "Sunlight (AM1.5G) offers 22.5 mA/cm² above the band gap of 1.70 eV, of which a film 500 nm thick on a mirror, with no reflection at its front, absorbs 13.5 by direct transitions. With only the radiative loss of a perfect absorber with that gap, a film's efficiency would be 17.2%."]}, "run_times": {"this_property": ["HSE06 single point with band energies (13 atoms, 45 k-points, bands at 9 k-points): 37 s on 16 vCPUs (AMD EPYC).", "r²SCAN+rVV10 single point with independent-particle optics, 2 runs (13 atoms, 60 k-points): 36 s (1 k-point for the optics, 45 empty bands) and 10 min (87 empty bands) on 4 vCPUs (AMD EPYC).", "Together these used 53 vCPU-minutes."]}}